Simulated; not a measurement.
{"formula": "NaCo2TeO6", "space_group": "R3", "property": "refractive index and optical absorption", "method": {"name": "r²SCAN+U by independent particles, moved to HSE06's gap, without excitons, local fields, phonons or spin–orbit coupling", "program": "dft", "known_error": "We have no test on magnets, and in our tests on 54 other crystals with direct gaps over 1.2 eV, it missed the refractive index measured below the gap by 3% on average."}, "notes": ["In a magnet one shift for all transitions is crude, and those within an ion's own shell, which colour many such crystals, are missing. If p, d or f levels of Te form a band edge, spin–orbit coupling mixes them, which can brighten a weak or forbidden transition, though not one that parity forbids.", "The onsets share the error of HSE06's gap. In our tests on 44 magnetic insulators of 3d metals, HSE06 missed the measured gap, mostly an edge of absorption, by 0.7 eV on average, and was usually too wide.", "Coordinates of k are in the reciprocal axes of the conventional cell.", "The remaining notes are on the crystal's structure and ground state.", "In our tests on oxides, the gap in r²SCAN with a U missed measured ones by 0.5 eV on average, and was about as often too wide as too narrow.", "r²SCAN+U can choose the wrong magnetic order, or give one to a crystal that really has none."], "values": {"refractive_index_at_long_wavelengths": 2.06, "electronic_permittivity": 4.23, "refractive_index_at_589_nm": 2.13, "refractive_index_at_589_nm_by_polarisation": {"across c": 2.16, "along c": 2.05}, "birefringence_at_long_wavelengths": 0.098, "birefringence_at_589_nm": 0.116, "abbe_number": 20, "onset_of_direct_absorption_at_1_per_μm_eV": 3.94, "onset_above_band_gap_eV": 0.01, "onset_of_direct_absorption_at_10_per_μm_eV": 4.06, "direct_absorption_at_589_nm_per_μm": 0, "efficiency_of_an_ideal_solar_cell_0.5_μm_thick_by_direct_absorption_percent": 0.0}, "structure": {"cell": {"a": 5.086, "c": 14.56}, "sites": [["Na", "3a", 0, 0, 0], ["Co", "3a", 0, 0, 0.1995], ["Co", "3a", 0, 0, 0.7234], ["Te", "3a", 0, 0, 0.5211], ["O", "9b", 0.0095, 0.3592, 0.787], ["O", "9b", 0.0631, 0.7181, 0.2687]], "relaxed_in": "r²SCAN+U (U = 2.3 eV on Co)", "starting_structure": "a calculated one from the Alexandria database"}, "ground_state": {"method": "r²SCAN+U", "program": "dft", "energy_above_hull_meV_per_atom": 31, "magnetic_order": "ferromagnetic"}, "notes_on_the_results": {"notes": ["Every transition is moved up by 1.14 eV, which makes the least direct gap 3.94 eV, as in HSE06. That is also its band gap, to within 0.02 eV.", "The transition across r²SCAN+U's least direct gap, at the zone-boundary point k = (0.5, 0, 0.5), is weak: its Kane energy 2|p|²/m is 0.06 eV, as a mean over polarisations (0.09 across c and 0.00 along c). The first transition at that point whose mean Kane energy is 1 eV or more lies 2.41 eV higher.", "The polarisations' onsets lie close together: their spread, from where one reaches 1 per μm to where all do, is 0.02 eV.", "Up to 11 eV, the mean ε₂, smoothed by 0.1 eV, has peaks of 4.6 at 5.8 eV and 3.9 at 6.7 eV.", "The remaining notes are on the crystal's structure and ground state.", "The crystal's relaxation began in space group P1 with 10 atoms in the primitive cell, and ended within 0.03 Å of the higher symmetry of space group R3."]}, "run_times": {"this_property": ["HSE06 single point with band energies (10 atoms, 4×4×4 k-mesh, bands at 4 k-points, spin-polarised): 52 s on 16 vCPUs (Intel Xeon).", "r²SCAN+U single point with independent-particle optics, 2 runs (10 atoms, 384 k-points, spin-polarised): 2.3 min (1 k-point for the optics, 26 empty bands) and 5.1 min (37 empty bands, k·p interpolation between the k-points) on 16 vCPUs.", "Together these used 2.2 vCPU-hours."]}}